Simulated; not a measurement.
{"formula": "CeB2C", "space_group": "R-3m", "property": "shifts of the vibrations at Γ with pressure", "method": {"name": "harmonic modes at Γ, from force constants by displacements in r²SCAN, in cells with 2% less and more volume, with the shape and atoms relaxed, in the same magnetic order", "program": "The DFT code, with our own scripts for the modes and their slopes", "known_error": "In our only test on a metal, Sb, the slope was nearly twice the measured one, while in 14 insulators without moments, half of 62 measured slopes, all under 10 cm⁻¹ per GPa, were met within 0.4."}, "notes": ["A Grüneisen parameter is −d ln ν/d ln V, and a slope is that times the frequency over the bulk modulus, both at zero pressure and 0 K.", "In our tests, two codes' Grüneisen parameters differed by up to 0.15 for lines above 170 cm⁻¹, and mostly by up to 0.4 for those from 90 to 150, and none under 90 was compared. For a line near 90 cm⁻¹ that pressure softens fast, they were −5.9 and −4.4.", "In our tests on 20 non-magnetic metals in r²SCAN, 1.5 times the k-points along each axis changed the highest line's Grüneisen parameter by 3% or less in 18, and by 10 and 14% in the other two.", "The k-points can move a metal's low modes far: in our tests a denser mesh raised one by half in one metal, and made a large imaginary one real in another.", "The remaining notes are on the crystal's structure and ground state.", "r²SCAN leaves the 4f electron of trivalent Ce at the Fermi level, which can make an insulator a metal. A partly filled 4f shell has several states in r²SCAN, and a calculation can end in one that is up to 0.1 eV per atom above the lowest.", "r²SCAN can give a metal moments that are too large, or that the real one lacks, and can choose the wrong order."], "caution": "Some of these results are doubtful; see the notes after them.", "values": {"highest_mode_slope_cm-1_per_GPa": 6.4, "highest_mode_gruneisen_parameter": 0.73, "least_gruneisen_parameter_of_modes_from_50_cm-1": -0.23, "modes": [{"frequency_cm-1": 127, "symmetry": "Eu", "allowed_in": "infrared", "gruneisen_parameter": 0.6, "slope_cm-1_per_GPa": 0.5, "kinetic_energy_and_motion": "Ce 96%"}, {"frequency_cm-1": 144, "symmetry": "Eg", "allowed_in": "Raman", "gruneisen_parameter": 1.3, "slope_cm-1_per_GPa": 1.2, "kinetic_energy_and_motion": "Ce 100%"}, {"frequency_cm-1": 154, "symmetry": "A1g", "allowed_in": "Raman", "gruneisen_parameter": 2.1, "slope_cm-1_per_GPa": 2.1, "kinetic_energy_and_motion": "Ce 100%"}, {"frequency_cm-1": 158, "symmetry": "A2u", "allowed_in": "infrared", "gruneisen_parameter": 1.8, "slope_cm-1_per_GPa": 1.9, "kinetic_energy_and_motion": "Ce 97%"}, {"frequency_cm-1": 256, "symmetry": "A2u", "allowed_in": "infrared", "gruneisen_parameter": 2.37, "slope_cm-1_per_GPa": 3.9, "kinetic_energy_and_motion": "B 74%, Ce 19%; shifts B₂C groups"}, {"frequency_cm-1": 265, "symmetry": "Eu", "allowed_in": "infrared", "gruneisen_parameter": 1.31, "slope_cm-1_per_GPa": 2.2, "kinetic_energy_and_motion": "B 56%, C 25%, Ce 19%; shifts B₂C groups"}, {"frequency_cm-1": 339, "symmetry": "Eg", "allowed_in": "Raman", "gruneisen_parameter": 0.76, "slope_cm-1_per_GPa": 1.7, "kinetic_energy_and_motion": "B 100%; turns B₂C groups"}, {"frequency_cm-1": 373, "symmetry": "A2u", "allowed_in": "infrared", "gruneisen_parameter": -0.23, "slope_cm-1_per_GPa": -0.6, "kinetic_energy_and_motion": "C 92%; bends B₂C groups"}, {"frequency_cm-1": 377, "symmetry": "Eu", "allowed_in": "infrared", "gruneisen_parameter": 0.86, "slope_cm-1_per_GPa": 2.1, "kinetic_energy_and_motion": "C 77%, B 21%; shifts B₂C groups"}, {"frequency_cm-1": 453, "symmetry": "Eu", "allowed_in": "infrared", "gruneisen_parameter": 1.2, "slope_cm-1_per_GPa": 3.5, "kinetic_energy_and_motion": "C 75%, B 24%; shifts B₂C groups"}, {"frequency_cm-1": 492, "symmetry": "A2g", "allowed_in": "neither Raman nor infrared", "gruneisen_parameter": 0.23, "slope_cm-1_per_GPa": 0.7, "kinetic_energy_and_motion": "B 100%; turns B₂C groups"}, {"frequency_cm-1": 498, "symmetry": "A2u", "allowed_in": "infrared", "gruneisen_parameter": 0.55, "slope_cm-1_per_GPa": 1.8, "kinetic_energy_and_motion": "C 94%; bends B₂C groups"}, {"frequency_cm-1": 508, "symmetry": "Eu", "allowed_in": "infrared", "gruneisen_parameter": 0.08, "slope_cm-1_per_GPa": 0.3, "kinetic_energy_and_motion": "B 70%, C 30%; bends B₂C groups"}, {"frequency_cm-1": 527, "symmetry": "A1u", "allowed_in": "neither Raman nor infrared", "gruneisen_parameter": 0.46, "slope_cm-1_per_GPa": 1.6, "kinetic_energy_and_motion": "B 60%, C 40%; shifts B₂C groups"}, {"frequency_cm-1": 532, "symmetry": "A2g", "allowed_in": "neither Raman nor infrared", "gruneisen_parameter": 0.35, "slope_cm-1_per_GPa": 1.2, "kinetic_energy_and_motion": "B 100%; turns B₂C groups"}, {"frequency_cm-1": 606, "symmetry": "Eg", "allowed_in": "Raman", "gruneisen_parameter": 1.8, "slope_cm-1_per_GPa": 7.1, "kinetic_energy_and_motion": "B 100%; turns B₂C groups"}, {"frequency_cm-1": 621, "symmetry": "Eu", "allowed_in": "infrared", "gruneisen_parameter": 1.12, "slope_cm-1_per_GPa": 4.5, "kinetic_energy_and_motion": "B 81%, C 19%; bends B₂C groups"}, {"frequency_cm-1": 670, "symmetry": "A2u", "allowed_in": "infrared", "gruneisen_parameter": 2.15, "slope_cm-1_per_GPa": 9.3, "kinetic_energy_and_motion": "B 100%; shifts B₂C groups"}, {"frequency_cm-1": 903, "symmetry": "A1g", "allowed_in": "Raman", "gruneisen_parameter": 1.09, "slope_cm-1_per_GPa": 6.4, "kinetic_energy_and_motion": "B 100%; stretches B–C symmetrically"}, {"frequency_cm-1": 916, "symmetry": "Eg", "allowed_in": "Raman", "gruneisen_parameter": 0.87, "slope_cm-1_per_GPa": 5.2, "kinetic_energy_and_motion": "B 100%; stretches B–C symmetrically"}, {"frequency_cm-1": 1308, "symmetry": "Eu", "allowed_in": "infrared", "gruneisen_parameter": 0.86, "slope_cm-1_per_GPa": 7.3, "kinetic_energy_and_motion": "C 65%, B 35%; stretches B–C antisymmetrically"}, {"frequency_cm-1": 1355, "symmetry": "A1u", "allowed_in": "neither Raman nor infrared", "gruneisen_parameter": 0.73, "slope_cm-1_per_GPa": 6.4, "kinetic_energy_and_motion": "C 60%, B 40%; stretches B–C antisymmetrically"}], "bulk_modulus_GPa": 154, "percent_change_of_axes_for_1_percent_of_volume": {"a": 0.28, "c": 0.44}}, "structure": {"cell": {"a": 6.617, "c": 11.304}, "sites": [["Ce", "3a", 0, 0, 0], ["Ce", "6c", 0, 0, 0.3126], ["B", "18g", 0.2754, 0, 0.5], ["C", "9d", 0.5, 0, 0.5]], "relaxed_in": "r²SCAN", "starting_structure": "a measured one from the Crystallography Open Database"}, "ground_state": {"method": "r²SCAN", "program": "dft", "energy_above_hull_meV_per_atom": 0, "magnetic_order": "antiferromagnetic"}, "notes_on_the_results": {"notes": ["If it's really a metal, free electrons largely hide the infrared lines.", "A separate calculation of its harmonic spectrum, by frozen waves, found no imaginary mode at its own wavevectors.", "The remaining notes are on the crystal's structure and ground state.", "Learned potentials relaxed some other structures of this formula and put them higher, and DFT didn't calculate them, so one may still be lower."]}, "run_times": {"this_property": ["r²SCAN relaxation in a fixed cell, 5 runs (24 atoms, 320 k-points, spin-polarised): from 45 s (1 step) to 2.2 min (5 steps) on 16 vCPUs (AMD EPYC), summing to 7.1 min.", "r²SCAN finite-difference Γ-point phonons with their ground state, 3 runs (24 atoms, 320 k-points, spin-polarised): 41 to 47 min each on 16 vCPUs (Intel Xeon), summing to 2.2 h.", "Together these used 38 vCPU-hours."]}}